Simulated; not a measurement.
{"formula": "Zr2Ni2Zn", "space_group": "Immm", "property": "orbital make-up of the electronic states", "method": {"name": "r²SCAN, with Löwdin's projections of the states", "program": "our DFT code", "known_error": "In our tests on 61 crystals, our DFT code and VASP agreed within 0.05 eV on a centre and 1 point on a share nine times in ten, but another choice of orbitals often changes a share by 10 to 60% of itself, and typically moves a centre by 0.1 eV, or by 0.3 for an early metal's d and 0.7 for a metal's p."}, "notes": ["Our DFT code projects the states on free atoms' orbitals, made orthogonal by Löwdin's method, and our own script averages over energy, so counts and shares are approximate.", "A shell's centre is the mean energy of the middle 80% of its filled states, over all its element's atoms, and its marks are the means around their 10% and 90% points. Its count includes its share of the bonds, so a formally empty shell has one too.", "In our tests against measurement (in arXiv:1505.05245 and arXiv:2007.11150), r²SCAN put the d states of Zn and Cd 1.6 to 3.2 eV too high.", "Energies are from the Fermi level, and states are counted down to −12 eV, or −17 for Zr 4d and Zn 3d. A shell may have gaps between its marks, so its centre is a mean and needn't be a level. Weight in a distant band can pull a mark far out, and the centre too.", "Densities of states are of both spins, and are converged to about 5%, except beside narrow peaks and in dips. Those at the Fermi level are averaged over about 0.1 eV, so beside a steep edge they take in its tail.", "The rest of the states lies in shells that aren't named, such as most elements' outer s, or in no orbital, as between the atoms. Most metals' empty p shells aren't projected on, so their neighbours' counts and shares take in part of that weight."], "caution": "The crystal's structure or ground state is in some doubt; see the notes after the results.", "values": {"filled_shells": {"Zr 4d": {"electrons_per_atom": 3.3, "centre_eV": -2.16, "lower_mark_eV": -4.7, "upper_mark_eV": -0.3}, "Ni 3d": {"electrons_per_atom": 8.8, "centre_eV": -2.44, "lower_mark_eV": -3.4, "upper_mark_eV": -1.3}, "Zn 3d": {"electrons_per_atom": 9.9, "centre_eV": -7.38, "lower_mark_eV": -7.5, "upper_mark_eV": -7.2}}, "states_at_the_fermi_level_per_eV_per_atom": 0.84, "mean_states_per_eV_per_atom_in_ranges_from_the_fermi_level": {"−1.5 to 0 eV": 0.77, "−0.3 to 0 eV": 0.85, "0 to 0.3 eV": 0.77, "0 to 1.5 eV": 0.86}, "shares_at_the_fermi_level_percent": {"Zr 4d": 54, "Ni 3d": 28, "the rest": 18}, "states_at_the_fermi_level_per_eV_per_atom_of_its_element": {"Zr 4d": 1.14, "Ni 3d": 0.59, "Zn 3d": 0.014}}, "structure": {"cell": {"a": 4.029, "b": 5.166, "c": 7.61}, "sites": [["Zr", "4i", 0, 0, 0.2966], ["Ni", "4g", 0, 0.27, 0], ["Zn", "2b", 0, 0.5, 0.5]], "relaxed_in": "r²SCAN", "starting_structure": "a calculated one from the Alexandria database"}, "ground_state": {"method": "r²SCAN", "program": "our DFT code", "energy_above_hull_meV_per_atom": 28, "magnetic_order": "none"}, "notes_on_the_results": {"notes": ["Within 1.5 eV of the Fermi level the density of states, per eV and atom and averaged over about 0.1 eV, is highest (1.10) at +0.60 eV. It stays above half of that from −0.68 to +1.38 eV. Within 1.5 eV of the Fermi level it is lowest (0.47) at the upper end of that range.", "The remaining notes are on the crystal's structure and ground state.", "Another structure of this formula, one from OQMD in space group P4/mbm, lies 18 meV per atom below the crystal."]}, "run_times": {"this_property": ["Our DFT code, r²SCAN single point with density of states (5 atoms, 11×11×11 k-mesh, 21×21×21 k-mesh for the density of states): 36 s on 16 vCPUs (Intel Xeon)."]}}